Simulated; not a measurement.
{"formula": "Sr3Ga2O5Cl2", "space_group": "P2_12_12_1", "property": "relaxed structure and formation energy", "method": {"name": "r²SCAN", "program": "dft", "known_error": "On oxides and halides in our tests, it missed measured formation enthalpies by 0.07 eV per atom and volumes by 1% on average. Its competing phases and elements may have used any of our builds. Put on one zero, their energies agreed within 0.13 meV per atom in nine of ten, but about one magnetic run in fifty ended in another state."}, "notes": ["The hull is built from a list of measured and predicted phases of these elements, in the same method. Most of those were relaxed by a learned potential and then loosely by DFT, which in a few left the potential's cell as it was.", "A label such as Sr1 counts that element's sites, in the structure's order.", "Our list of phases has no other structure of this formula, so none was compared.", "The gap in r²SCAN is typically 20 to 30% too narrow, by our tests."], "structure": {"cell": {"a": 9.559, "b": 9.566, "c": 9.585}, "sites": [["Sr", "4a", 0.0007, 0.2253, 0.416], ["Sr", "4a", 0.0827, 0.9583, 0.7445], ["Sr", "4a", 0.2261, 0.5846, 0.4866], ["Ga", "4a", 0.095, 0.8931, 0.4049], ["Ga", "4a", 0.103, 0.0901, 0.1044], ["O", "4a", 0.011, 0.9687, 0.9923], ["O", "4a", 0.0311, 0.4871, 0.9894], ["O", "4a", 0.0316, 0.7218, 0.3417], ["O", "4a", 0.1587, 0.0221, 0.2775], ["O", "4a", 0.2346, 0.8403, 0.5294], ["Cl", "4a", 0.1731, 0.2668, 0.6844], ["Cl", "4a", 0.2139, 0.6577, 0.7979]], "relaxed_in": "r²SCAN", "before_relaxation": {"source": "a measured one from the Crystallography Open Database", "space_group": "P2_1", "cell": {"a": 9.569, "b": 9.569, "c": 9.569, "beta": 90}, "sites": [["Sr", "2a", 0.0063, 0, 0.1659], ["Sr", "2a", 0.0815, 0.7602, 0.5088], ["Sr", "2a", 0.2277, 0.1479, 0.7661], ["Sr", "2a", 0.2734, 0.3149, 0.2668], ["Sr", "2a", 0.4165, 0.698, 0.0083], ["Sr", "2a", 0.4931, 0.4617, 0.6671], ["Ga", "2a", 0.095, 0.8381, 0.845], ["Ga", "2a", 0.1042, 0.6392, 0.1465], ["Ga", "2a", 0.3972, 0.8229, 0.6465], ["Ga", "2a", 0.4058, 0.6257, 0.3446], ["O", "2a", 0.006, 0.7576, 0.2473], ["O", "2a", 0.0282, 0.24, 0.2734], ["O", "2a", 0.0351, 0.0019, 0.9091], ["O", "2a", 0.1641, 0.7151, 0.9731], ["O", "2a", 0.234, 0.8883, 0.7275], ["O", "2a", 0.265, 0.5681, 0.2205], ["O", "2a", 0.3444, 0.7427, 0.4768], ["O", "2a", 0.4673, 0.4631, 0.4157], ["O", "2a", 0.4755, 0.2206, 0.7738], ["O", "2a", 0.4904, 0.6981, 0.747], ["Cl", "2a", 0.1728, 0.4511, 0.5619], ["Cl", "2a", 0.2156, 0.0661, 0.4499], ["Cl", "2a", 0.2823, 0.3978, 0.9503], ["Cl", "2a", 0.3271, 0.0117, 0.0662]]}}, "values": {"formation_energy_eV_per_atom": -2.691, "energy_above_hull_meV_per_atom": 0, "cohesive_energy_eV_per_atom": 5.01, "band_gap_eV": 4.29, "gap_is_direct": true, "least_direct_gap_eV": 4.29, "density_g_per_cm3": 4.19, "volume_Å3_per_atom": 18.26, "magnetic_order": "none", "dimensions_of_bonding": 3, "is_polar": false, "nearest_neighbours_Å": {"Ga–O": 1.81, "Sr–O": 2.42, "Sr–Cl": 3.0}, "neighbours": {"Sr1": "4 O (1 at 2.47, 2 at 2.49 and 1 at 2.80 Å), 4 Cl at 3.08 to 3.49 Å and 2 Ga at 3.31 and 3.40 Å", "Sr2": "4 O at 2.47 to 2.76 Å, 4 Cl (2 at 3.13, 1 at 3.18 and 1 at 3.44 Å) and 2 Ga at 3.32 Å", "Sr3": "4 O at 2.42 to 2.67 Å, 4 Cl at 3.00 to 3.62 Å and 2 Ga at 3.26 and 3.30 Å", "Ga1 and Ga2": "4 O at 1.81 to 1.87 Å [GaO₄ tetrahedron, angles 101 to 119°]", "O1 and O2": "1 Ga at 1.81 Å and 3 Sr at 2.42 to 2.53 Å", "O3, O4 and O5": "2 Ga at 1.84 to 1.87 Å (137 to 139° apart) and 2 Sr at 2.48 to 2.80 Å", "Cl1": "6 Sr at 3.08 to 3.62 Å", "Cl2": "6 Sr at 3.00 to 3.49 Å"}, "shortest_distances_of_other_pairs_Å": {"Ga–Ga": 3.44}, "lowest_mixture_of_other_formulas": [{"formula": "Sr6Ga7O16Cl", "space_group": "I-42d", "share_of_atoms": 0.625, "formation_energy_eV_per_atom": -2.579, "structure_is_by_analogy": true}, {"formula": "Sr4OCl6", "space_group": "P6_3mc", "share_of_atoms": 0.229, "formation_energy_eV_per_atom": -2.928, "structure_is_from": "the Materials Project"}, {"formula": "Sr2GaO3Cl", "space_group": "P4/nmm", "share_of_atoms": 0.146, "formation_energy_eV_per_atom": -2.736, "structure_is_from": "OQMD"}], "energy_above_that_mixture_meV_per_atom": -9}, "measured": ["Measured at an unlisted temperature, in space group P2_1: a = 9.569 Å, b = 9.569 Å, c = 9.569 Å and β = 90.00° (Leib and Müller-Buschbaum, Monatshefte für Chemie - Chemical Monthly, 1988; COD 2002412). The relaxed volume is the same. The relaxed crystal is more symmetric than the measured one: its cell's shape differs by strains of up to 0.2%, and its atoms are displaced by up to 0.14 Å.", "Measured on Sr3Ga2Cl2O5 (P21): volume 18.25 Å³/atom (diffraction)."], "notes_on_the_results": {"notes": ["DFT reaches this structure both by itself and after a learned potential has taken the relaxation's first steps. No distortion of lower symmetry was looked for, except any that an order of spins or orbitals brings, so the crystal may be unstable against one.", "The crystal's relaxation began in space group P2_1 with 48 atoms in the primitive cell, and ended within 0.03 Å of the higher symmetry of space group P2_12_12_1.", "Through its 4 O and 4 Cl, each Sr shares faces with 4 Sr, edges with 4 Sr and 2 Ga, and corners with 6 Sr and 2 Ga. Through its 4 O, each Ga shares edges with 3 Sr, and corners with 3 Sr and 3 Ga (Ga–O–Ga 137 to 139°).", "The formation energy is relative to fcc Sr (ferromagnetic in r²SCAN, unlike the real metal; the moments lower that metal by about 8 meV per Sr atom), α-Ga, O₂ molecules and Cl₂ molecules.", "The relaxed crystal is itself among the listed phases, one from the Materials Project, and the Materials Project or the COD lists a sample in its space group.", "No moments survive from a start with parallel spins.", "The band gap is direct, at Γ."]}, "run_times": {"relaxation_and_ground_state": ["The learned potential PET-MAD, first guess at the structure, which DFT may not use (48 atoms): 14 s on 4 vCPUs (Intel Xeon).", "r²SCAN single point, 2 runs (48 atoms, 16 k-points, spin-polarised): 28 to 29 s each on 16 vCPUs (AMD EPYC).", "r²SCAN relaxation, 3 runs (48 atoms): from 24 s (8 k-points, 6 steps) to 52 s (54 k-points, 2 steps) on 16 vCPUs (AMD EPYC), summing to 1.9 min.", "r²SCAN single point with band energies, 2 runs (48 atoms, 16 k-points): 18 s (bands at 5 k-points) and 68 s (bands at 56 k-points) on 16 vCPUs (AMD EPYC).", "Together these used 69 vCPU-minutes."]}}